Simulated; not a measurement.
{"formula": "La2AuAl7", "space_group": "P-4m2", "property": "Bader charges", "method": {"name": "r²SCAN, with Bader's analysis of the density", "program": "our DFT code", "known_error": "In our tests on over 100 crystals, our DFT code's and VASP's mean charges of an element differed by 0.01 e in the median, and by about 0.3 e at most, in perchlorates, where our DFT code's match a calculation with all the electrons."}, "notes": ["Sites are numbered by element in the order of the structure's list, and are given only where an element's atoms differ by 0.05 e or more.", "A Bader charge is not an oxidation state: in a salt it's usually smaller, and in an alloy it also counts how the atoms share the space.", "Our own script averages the atoms' charges, and gives any maximum of the density on a bond between two like atoms of a non-metal or metalloid to those atoms.", "Electrons between the atoms, as in an electride, count as an atom's unless the density has a maximum there.", "The values leave out spin–orbit coupling."], "caution": "The crystal's structure or ground state is in some doubt; see the notes after the results.", "structure": {"cell": {"a": 4.36, "c": 11.018}, "sites": [["La", "2g", 0, 0.5, 0.2504], ["Au", "1a", 0, 0, 0], ["Al", "1b", 0.5, 0.5, 0], ["Al", "1c", 0.5, 0.5, 0.5], ["Al", "1d", 0, 0, 0.5], ["Al", "2g", 0, 0.5, 0.6377], ["Al", "2g", 0, 0.5, 0.8699]], "relaxed_in": "r²SCAN", "starting_structure": "a calculated one from the Alexandria database"}, "values": {"mean_charges_e": {"La": 1.38, "Au": -2.28, "Al": -0.07}, "charges_of_unlike_sites_e": {"Al1": 0.14, "Al2": -0.13, "Al3": -0.11, "Al4": -0.85, "Al5": 0.66}, "mean_basin_volumes_Å3": {"La": 23.5, "Au": 31.1, "Al": 18.8}}, "ground_state": {"method": "r²SCAN", "program": "our DFT code", "energy_above_hull_meV_per_atom": 38, "magnetic_order": "none"}, "notes_on_the_results": {"notes": ["The remaining notes are on the crystal's structure and ground state.", "The crystal lies 38 meV per atom above another structure of this formula, one built by analogy with a form of La₂AuGa₇, in space group P4mm."]}, "run_times": {"this_property": ["Our DFT code, r²SCAN single point with Bader charges (10 atoms, 384 k-points): 51 s on 4 vCPUs (Intel Xeon)."]}}